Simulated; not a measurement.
{"property": "binding of a point defect to a dislocation", "host": "GaAs", "host_structure": "zinc-blende", "dislocation": "perfect 60° dislocation", "burgers_vector": "1/2⟨110⟩, 4.01 Å long", "line": "⟨110⟩", "glide_plane": "{111}", "core": "Ga core", "form": "glide set, with a 5/7 ring and a single period (rings as seen along the line)", "defect": "interstitial F", "series": ["Interstitials at the perfect 60° dislocation (Ga core) in GaAs, by defect", "Interstitial F at the dislocations of GaAs, by dislocation"], "definition": "The defect's energy in the perfect crystal less that at its best place found at the core, each over the same cell without it, so that a positive value means attraction. The defect is defined by the atoms added and removed, and may take any shape. The main value has the Fermi level at the middle of each method's own gap, and on each side the charge that HSE06 makes stable there, among those found. The cores' own bands keep their filling.", "cell": "A periodic cell of 576 atoms, 16.0 Å long along the line, has two straight dislocations of opposite sign. Each lies 20 Å from the nearest other, and the cell was strained to cancel its mean stress, except along the line. They were begun undissociated, and the cell is too small for widely split partials. The two cores are chemically unlike, and can carry opposite charges, which shifts each one's electrostatic potential. One dislocation takes the defect.", "method": "Plane-wave PAW DFT in our DFT code, at 0 K, with no vibrations or spin–orbit coupling. Every run has a cutoff of 330 eV (the middle of its fade, and below the program's default for many elements), with our DFT code's larger frozen core for As, and Gaussian smearing of 0.01 eV. r²SCAN relaxed the structures, at its own lattice. The values in HSE06 and a dielectric-dependent r²SCAN hybrid (8.6% exact exchange, which is 1/ε∞ in r²SCAN) are single points on those. Each supercell's energy follows our DFT code's search for lower electronic states, magnetic ones included. The reference is a perfect supercell of 576 atoms with the same length along the line. Forces are under 0.02 eV/Å, at the k-point (¼, ¼, ¼). Charged cells have Kumagai and Oba's correction, with r²SCAN's static permittivity (a mean of 13.7), and the two cells are aligned by the potential at the atoms farthest from the cores. A charge counts only where our own test finds its carriers bound to the defect, and not spread through the cell or along a core. A carrier that only a hybrid's own relaxation would trap is missed.", "search": "At the core the learned potential PET-MAD made 96 relaxations, from unlike hollows and other places and from random leaps. At each charge of the main search another learned potential relaxed 76 starts. DFT relaxed 22 structures: the lowest of those, and at other charges its own lowest and some with a bond opened. The perfect crystal was searched likewise, with 8 in DFT.", "known_errors": "This kind of calculation missed its small check against measurements. In Si, r²SCAN binds neutral O 44% and neutral B 90% more strongly than measured, and neutral Au 53% more weakly, though measurements average over sites. A weaker check of sites, mostly against images of nitride alloys, passed with 9 of 10: in eight cases in GaN, AlN and diamond (four from one experiment) r²SCAN puts the solute on the observed side of the core, as its size alone would, and in GaN it picks the dislocation that gathers more Al, but not the one that gathers more Mg. Binding energies in other hosts, and the charge levels, are unchecked. In 15 repeats, a cell with 1.8 times the atoms changed r²SCAN's binding by 0.025 eV (3%) on average, and by up to 0.08 eV (20%) for a charged dopant in GaAs. In 5, a longer line changed it by 0.016 eV (1%) on average. In 29 random cases, two searches from different seeds, one twice as wide and neither with exchanges of atoms, gave main values within 0.05 eV in 25. For a vacancy and an interstitial in SiC they differed by 0.6 and 0.7 eV (19 and 66%). In 6 cases the energy at some charge differed by over 0.1 eV, so the other charges and the levels are less sure. On 67 bindings in 14 semiconductors, r²SCAN in VASP differed by 0.024 eV (2%) on average, and at most by 0.18 eV (43%), for Cu in InP. That leaves out five in which VASP ended in another spin state, and those in which it gave no value. In 58 tests of r²SCAN, PBEsol and RPBE on small cells, these settings gave forces within 0.5% of those at 600 eV with the default cores.", "doubts": ["A charged defect's binding here includes the electrostatic potential of a charged line, which depends on the distance to the other core, and in a real crystal on its screening."], "charge": {"at_the_core": -1, "in_the_perfect_crystal": -1}, "binding_energy_eV": {"r²SCAN": 1.39, "HSE06": 1.4, "dielectric-dependent r²SCAN hybrid": 1.42}, "agreement": "All find attraction. They span 0.03 eV, or 2% of their mean size.", "by_charge": {"+3": {"r²SCAN at the core": "leaves holes in a band", "r²SCAN in the perfect crystal": "not calculated"}, "+1": {"r²SCAN at the core": "2 Ga at 1.89–1.99 Å, 0.0 μB", "r²SCAN in the perfect crystal": "1 As + 1 Ga at 1.87–1.95 Å, 0.0 μB, and metastable, as freeing carriers to a band gains 0.08 eV"}, "0": {"r²SCAN at the core": "2 Ga at 1.92–1.97 Å, 1.0 μB", "r²SCAN in the perfect crystal": "leaves holes in a band"}, "−1": {"r²SCAN at the core": "2 Ga at 1.92–2.07 Å, 0.0 μB", "r²SCAN in the perfect crystal": "4 Ga at 2.30–2.33 Å, 0.0 μB", "binding_eV": {"r²SCAN": 1.39, "HSE06": 1.4}}, "−2": {"r²SCAN at the core": "2 Ga at 1.93–2.06 Å, 1.0 μB, but not stable while the clean core is neutral, so the core itself may hold these carriers", "r²SCAN in the perfect crystal": "not calculated"}, "−3": {"r²SCAN at the core": "2 Ga at 1.93–2.05 Å, 0.0 μB, but not stable while the clean core is neutral, so the core itself may hold these carriers", "r²SCAN in the perfect crystal": "not calculated"}}, "charge_levels": {"about": "Transitions between the charges that count, in eV above the perfect crystal's valence edge, so with no shallow, hydrogen-like ones. HSE06 has only the charges that r²SCAN makes stable, or nearly so, in or near its gap, at the core or in the crystal. The core's are given only within the window in which the clean core stays neutral, as judged by the clean array's bands and by opening or forming a bond to trap two carriers, with like trials of one.", "r²SCAN": {"crystal's_gap": 0.96, "in_the_perfect_crystal": "none found", "window": [0.16, 0.72], "at_the_core": {"0/−1": 0.27}, "binding_eV_with_the_Fermi_level_at_the_window's_ends": [1.51, 1.39]}, "HSE06": {"crystal's_gap": 1.36, "in_the_perfect_crystal": {"+1/−1": 0.23}, "window": [0.17, 1.08], "at_the_core": {"+1/0": 0.45, "0/−1": 0.49}, "binding_eV_with_the_Fermi_level_at_the_window's_ends": [1.88, 1.4]}}, "by_place": {"about": "r²SCAN's binding at each unlike place that it relaxed, with the charge −1 there and in the perfect crystal.", "columns": ["x from the core's middle (Å)", "y", "the clean site's volume (% over the crystal's)", "nearest atoms", "binding (eV)"], "rows": [[-0.1, 0.2, 5.0, "2 Ga at 1.92–2.07 Å", 1.39], [0.6, 0.5, 2.4, "2 Ga at 1.89–2.03 Å", 1.19], [1.0, -1.6, 8.5, "1 Ga at 1.95 Å", 0.77], [4.2, 0.8, -1.2, "2 Ga at 1.88–1.97 Å", 0.36]]}, "structures_in_r²SCAN": {"about": "Of the main states. Atoms are given in Å from the guest, with z along the line, and at the core y normal to {111}. The crystal's nearest neighbours are 2.45 Å apart. An interstitial's clean site is the six nearest atoms of the clean cell. A Löwdin charge depends on its basis, and suits only a comparison of the two places.", "clean_core": {"period_ang": 4.01, "in_8.02_ang_of_line": {"rings_of_3_4_5_or_7_atoms": {"5": 2, "7": 6}, "atoms_without_their_four_usual_neighbours": {"Ga bonded to 2 As and 1 Ga": 2, "Ga bonded to 3 As and 1 Ga": 2}}, "shortest_and_longest_bonds_ang": {"Ga–As": [2.38, 2.65], "Ga–Ga": [2.42, 2.42]}, "least_and_greatest_bond_angle_deg": [93, 143]}, "at_the_core": {"ang_from_the_core's_middle": 0.2, "side": "level with its middle", "clean_site's_Voronoi_volume_percent_over_the_crystal's": 5.0, "electron's_potential_energy_at_the_clean_site_over_the_far_atoms'_eV": -0.07, "nearest_atoms": "2 Ga at 1.92–2.07 Å", "host_atoms_that_moved_over_0.3_bonds": 0, "Lowdin_charge_e": -0.47, "moment_added_to_the_cell_muB": 0.0, "charge_correction_eV": 0.05, "atoms": ["F 0.00 0.00 0.00", "Ga -0.12 0.68 1.80", "Ga 0.04 0.58 -1.99", "Ga 2.39 0.53 -1.47", "As -2.19 -0.49 1.87", "As -2.09 -0.51 -2.25", "As 3.19 -0.44 0.62", "As -0.49 3.01 1.20", "Ga -3.29 0.32 -0.26", "Ga 2.14 0.55 2.66", "As -0.02 -3.55 0.17", "Ga -1.42 -2.90 -1.91", "Ga -1.43 -2.87 2.10", "Ga 2.54 -2.84 0.45", "As -0.47 2.90 -2.79", "Ga -1.59 3.76 -0.80", "As 2.82 2.91 -1.07", "Ga 1.77 3.79 0.99"]}, "in_the_perfect_crystal": {"nearest_atoms": "4 Ga at 2.30–2.33 Å", "host_atoms_that_moved_over_0.3_bonds": 0, "Lowdin_charge_e": -0.52, "moment_added_to_the_cell_muB": 0.0, "charge_correction_eV": 0.06, "atoms": ["F 0.00 0.00 0.00", "Ga -2.17 -0.77 0.00", "Ga 0.01 2.32 0.00", "Ga 1.10 -0.78 -1.90", "Ga 1.10 -0.78 1.90", "As -2.37 1.68 0.00", "As -1.18 -1.68 -2.06", "As -1.18 -1.68 2.06", "As 1.20 1.68 -2.05", "As 1.20 1.68 2.06", "As 2.38 -1.68 0.00"]}}, "run_times": ["r²SCAN relaxation of the host alone in the dipole's cell, with a search for lower electronic states, in our DFT code (576 atoms): 45 s on one H200.", "a search of a defect's sites and shapes, with the learned potential PET-MAD, 2 runs (576 atoms): 275 to 295 s each on 16 vCPUs (AMD EPYC, Intel Xeon).", "r²SCAN relaxation of the defect in the dipole's cell, with a search for lower electronic states, in our DFT code, 22 runs (577 atoms): 52 to 140 s each on one H100.", "relaxations with a learned potential, and not DFT, 11 runs (577 atoms): 7 to 24 s each on one shared H100.", "r²SCAN relaxation of the host after the guest has left, in the dipole's cell, with a search for lower electronic states, in our DFT code, 3 runs (576 atoms): 58 to 66 s each on one H100.", "HSE06 single point of the defect in the dipole's cell, with a search for lower electronic states, in our DFT code, 5 runs (577 atoms): 105 to 115 s each on one H100.", "HSE06 single point of the host alone in the dipole's cell, with a search for lower electronic states, in our DFT code (576 atoms): 92 s on one H200.", "r²SCAN relaxation of carriers that the clean core traps, in the dipole's cell, with a search for lower electronic states, in our DFT code, 5 runs (576 atoms): 67 to 129 s each on one H100.", "r²SCAN relaxation of carriers that the clean core traps, in the dipole's cell, with a search for lower electronic states, in our DFT code (576 atoms): 73 s on one H200.", "dielectric-dependent r²SCAN hybrid single point of the defect in the dipole's cell, with a search for lower electronic states, in our DFT code (577 atoms): 135 s on one H100.", "dielectric-dependent r²SCAN hybrid single point of the host alone in the dipole's cell, with a search for lower electronic states, in our DFT code (576 atoms): 111 s on one H200.", "r²SCAN relaxation of the host alone in the perfect supercell, with a search for lower electronic states, in our DFT code (576 atoms): 41 s on one H100.", "r²SCAN relaxation of the defect in the perfect supercell, with a search for lower electronic states, in our DFT code, 8 runs (577 atoms): 47 to 129 s each on one H100.", "HSE06 single point of the defect in the perfect supercell, with a search for lower electronic states, in our DFT code, 2 runs (577 atoms): 102 to 110 s each on one H100.", "HSE06 single point of the host alone in the perfect supercell, with a search for lower electronic states, in our DFT code (576 atoms): 87 s on one H200.", "dielectric-dependent r²SCAN hybrid single point of the defect in the perfect supercell, with a search for lower electronic states, in our DFT code (577 atoms): 133 s on one H100.", "dielectric-dependent r²SCAN hybrid single point of the host alone in the perfect supercell, with a search for lower electronic states, in our DFT code (576 atoms): 114 s on one H200."]}